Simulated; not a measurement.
{"formula": "TaNi2Te2S", "space_group": "P2_1/m", "property": "orbital make-up of the electronic states", "method": {"name": "r²SCAN+rVV10, with Löwdin's projections of the states", "program": "our DFT code", "known_error": "In our tests on 61 crystals, our DFT code and VASP agreed within 0.05 eV on a centre and 1 point on a share nine times in ten, but another choice of orbitals often changes a share by 10 to 60% of itself, and typically moves a centre by 0.1 eV, or by 0.3 for an early metal's d and 0.7 for a metal's p."}, "notes": ["Our DFT code projects the states on free atoms' orbitals, made orthogonal by Löwdin's method, and our own script averages over energy, so counts and shares are approximate.", "A shell's centre is the mean energy of the middle 80% of its filled states, over all its element's atoms, and its marks are the means around their 10% and 90% points. Its count includes its share of the bonds, so a formally empty shell has one too.", "Energies are from the Fermi level, and states are counted down to −12 eV, or −17 for Ta 5d, Te 5s, Te 5p and S 3p. A shell may have gaps between its marks, so its centre is a mean and needn't be a level. Weight in a distant band can pull a mark far out, and the centre too.", "Densities of states are of both spins, and are converged to about 5%, except beside narrow peaks and in dips. Those at the Fermi level are averaged over about 0.1 eV, so beside a steep edge they take in its tail.", "The rest of the states lies in shells that aren't named, such as most elements' outer s, or in no orbital, as between the atoms. Most metals' empty p shells aren't projected on, so their neighbours' counts and shares take in part of that weight.", "These states are calculated without spin–orbit coupling, which would split Ta 5d and Te 5p."], "structure": {"cell": {"a": 7.224, "b": 3.693, "c": 10.032, "beta": 108.53}, "sites": [["Ni", "2e", 0.0484, 0.25, 0.4347], ["Ni", "2e", 0.585, 0.25, 0.0841], ["Ta", "2e", 0.2122, 0.25, 0.711], ["Te", "2e", 0.7063, 0.25, 0.4852], ["Te", "2e", 0.9689, 0.25, 0.1665], ["S", "2e", 0.5408, 0.25, 0.8513]], "relaxed_in": "r²SCAN+rVV10", "starting_structure": "a calculated one, made by putting other elements into a structure from the Materials Project or the Crystallography Open Database and relaxing it with the learned potential PET-OMat"}, "values": {"filled_shells": {"Ni 3d": {"electrons_per_atom": 8.9, "centre_eV": -1.92, "lower_mark_eV": -4.0, "upper_mark_eV": -0.6}, "Ta 5d": {"electrons_per_atom": 4.1, "centre_eV": -3.07, "lower_mark_eV": null, "upper_mark_eV": -0.6}, "Te 5s": {"electrons_per_atom": 1.8, "centre_eV": -11.6, "lower_mark_eV": -12.6, "upper_mark_eV": -6.6}, "Te 5p": {"electrons_per_atom": 4.2, "centre_eV": -3.42, "lower_mark_eV": -5.8, "upper_mark_eV": -0.9}, "S 3p": {"electrons_per_atom": 4.5, "centre_eV": -4.47, "lower_mark_eV": -6.1, "upper_mark_eV": -1.3}}, "states_at_the_fermi_level_per_eV_per_atom": 0.51, "mean_states_per_eV_per_atom_in_ranges_from_the_fermi_level": {"−1.5 to 0 eV": 1.15, "−0.3 to 0 eV": 0.8, "0 to 0.3 eV": 0.33, "0 to 1.5 eV": 0.25}, "shares_at_the_fermi_level_percent": {"Ni 3d": 50, "Te 5p": 23, "S 3p": 12, "Ta 5d": 11, "the rest": 4}, "states_at_the_fermi_level_per_eV_per_atom_of_its_element": {"Ni 3d": 0.77, "Ta 5d": 0.33, "Te 5s": 0.007, "Te 5p": 0.34, "S 3p": 0.37}}, "ground_state": {"method": "r²SCAN+rVV10", "program": "our DFT code", "energy_above_hull_meV_per_atom": 50, "magnetic_order": "none"}, "notes_on_the_results": {"notes": ["Part of Ta 5d lies far down, among the s bands, which pull its lower mark down to −7.7 eV, so that isn't given as a value.", "Within 1.5 eV of the Fermi level the density of states, per eV and atom and averaged over about 0.1 eV, is highest (1.68) at −1.45 eV. It stays above half of that from −2.28 to −0.18 eV, which reaches beyond those 1.5 eV. Within 1.5 eV of the Fermi level it is lowest (0.14) at +0.75 eV."]}, "run_times": {"this_property": ["Our DFT code, r²SCAN+rVV10 single point with density of states (12 atoms, 200 k-points, 1,260-point k-mesh for the density of states): 61 s on 16 vCPUs (AMD EPYC)."]}}